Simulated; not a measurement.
{"formula": "ScMn4B4", "space_group": "P4_2/n", "property": "relaxed structure and formation energy", "method": {"name": "r²SCAN", "program": "dft", "known_error": "On magnetic metals in our tests, it missed measured formation enthalpies by 0.08 eV per atom and volumes by 2% on average. Its competing phases and elements may have used any of our builds. Put on one zero, their energies agreed within 0.13 meV per atom in nine of ten, but about one magnetic run in fifty ended in another state."}, "notes": ["A learned potential took the relaxation's first steps, and DFT finished it. No distortion of lower symmetry was looked for, except any that an order of spins or orbitals brings, so the crystal may be unstable against one.", "The hull is built from a list of measured and predicted phases of these elements, in the same method. Most of those were relaxed by a learned potential and then loosely by DFT, which in a few left the potential's cell as it was.", "In our tests the cohesive energies of 22 transition metals missed by 0.4 eV per atom on average, and a compound carries its elements' errors in proportion.", "The states at the Fermi level are averaged over about 0.1 eV.", "The formation energy is relative to hcp Sc (ferromagnetic in r²SCAN, unlike the real metal; the moments lower that metal by about 40 meV per Sc atom), antiferromagnetic δ-Mn (lower in r²SCAN than its usual form) and α-rhombohedral B.", "Our list of phases has no other structure of this formula, so none was compared.", "r²SCAN can give a metal moments that are too large, or that the real one lacks, and can choose the wrong order."], "caution": "Some of these results are doubtful; see the notes after them.", "values": {"formation_energy_eV_per_atom": -0.355, "energy_above_hull_meV_per_atom": 154, "cohesive_energy_eV_per_atom": 4.99, "band_gap_eV": 0.0, "states_at_fermi_level_per_eV_per_atom": 0.39, "unenhanced_sommerfeld_coefficient_mJ_per_K2_per_mol_of_atoms": 0.92, "density_g_per_cm3": 5.52, "volume_Å3_per_atom": 10.29, "magnetic_order": "ferromagnetic", "kind_of_order_is_decided_in_this_method": false, "net_moment_μB_per_formula_unit": 5.0, "dimensions_of_bonding": 3, "is_polar": false, "nearest_neighbours_Å": {"B–B": 1.71, "Mn–B": 2.02, "Sc–B": 2.6}, "neighbours": {"Sc": "8 B (4 at 2.60 and 4 at 2.90 Å) and 8 Mn (4 at 2.80 and 4 at 3.06 Å) [4 more B at 3.46 Å]", "Mn": "5 B at 2.02 to 2.20 Å, 6 Mn (1 at 2.42, 4 at 2.61 and 1 at 2.64 Å) and 2 Sc at 2.80 and 3.06 Å", "B": "1 B at 1.71 Å, 5 Mn at 2.02 to 2.20 Å and 2 Sc at 2.60 and 2.90 Å"}, "shortest_distances_of_other_pairs_Å": {"Sc–Sc": 3.93}, "lowest_mixture_of_other_formulas": [{"formula": "MnB", "space_group": "Pnma", "share_of_atoms": 0.444, "formation_energy_eV_per_atom": -0.468, "structure_is_from": "the Materials Project"}, {"formula": "ScB2", "space_group": "P6/mmm", "share_of_atoms": 0.333, "formation_energy_eV_per_atom": -0.903, "structure_is_from": "the Materials Project"}, {"formula": "Mn", "share_of_atoms": 0.222}], "energy_above_that_mixture_meV_per_atom": 154}, "structure": {"origin_choice": 2, "cell": {"a": 6.867, "c": 3.928}, "sites": [["Sc", "2a", 0.25, 0.25, 0.25], ["Mn", "8g", 0.1203, 0.6305, 0.1305], ["B", "8g", 0.0642, 0.927, 0.1356]], "relaxed_in": "r²SCAN", "before_relaxation": {"source": "a calculated one from the Alexandria database", "space_group": "P4_2/n", "origin_choice": 2, "cell": {"a": 6.806, "c": 3.952}, "sites": [["Sc", "2a", 0.25, 0.25, 0.25], ["Mn", "8g", 0.1196, 0.6242, 0.1219], ["B", "8g", 0.0667, 0.9246, 0.128]]}}, "notes_on_the_results": {"notes": ["The magnetic order is undecided, since the lowest states are too close to rank with confidence."]}, "run_times": {"relaxation_and_ground_state": ["The learned potential PET-OMat, first guess at the structure, which DFT may not use (18 atoms): 10 s on 4 vCPUs (Intel Xeon).", "r²SCAN single point, 3 runs (18 atoms): from 11 s to 28 s (both of those: 48 k-points, spin-polarised) on 4 vCPUs, summing to 56 s.", "r²SCAN single point, 25 runs (spin-polarised): from 6 s (18 atoms, 216 k-points, light settings) to 76 s (36 atoms, 5×5×5 k-mesh, light settings) on 16 vCPUs, summing to 10 min.", "r²SCAN relaxation, 7 runs (18 atoms, spin-polarised): from 21 s (180 k-points, 7 steps) to 3.2 min (192 k-points, 12 steps) on 16 vCPUs, summing to 8.8 min.", "r²SCAN single point with band energies (18 atoms, 450 k-points, bands at 176 k-points, spin-polarised): 34 s on 16 vCPUs (Intel Xeon).", "Together these used 5.2 vCPU-hours."]}}